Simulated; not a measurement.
{"formula": "La3AuGeS7", "space_group": "P6_3", "property": "Mössbauer parameters", "of": {"nucleus": "197Au"}, "method": {"name": "r²SCAN", "program": "dft", "known_error": "Those of linear gold(I) were 11 to 38% too small, and those of square-planar gold(III) up to 1.9 mm/s off, most of all where the measured one is near zero."}, "notes": ["Spin–orbit coupling is left out, which can move the gradients at and beside Au. In our tests it moved some heavy elements' by next to nothing, and Bi's in Bi₂Se₃ by over half.", "The remaining notes are on the crystal's structure and ground state.", "The gap in r²SCAN is typically 20 to 30% too narrow, by our tests.", "With spin–orbit coupling a gap in r²SCAN is usually too narrow, so it needn't be nearer the real one than the gap without."], "values": {"sites": {"Au": {"isomer_shift_mm_per_s": null, "quadrupole_splitting_mm_per_s": 3.86, "Vzz_1e21_V_per_m2": 36.4, "asymmetry": 0, "Vzz_axis": "along c"}}}, "structure": {"cell": {"a": 10.455, "c": 5.931}, "sites": [["La", "6c", 0.1245, 0.358, 0], ["Au", "2a", 0, 0, 0.4753], ["Ge", "2b", "1/3", "2/3", 0.5855], ["S", "2b", "1/3", "2/3", 0.2163], ["S", "6c", 0.0913, 0.2642, 0.486], ["S", "6c", 0.1104, 0.5874, 0.7353]], "relaxed_in": "r²SCAN", "starting_structure": "a guess, made by putting other elements into another crystal's structure, and relaxing or resizing it with learned potentials"}, "ground_state": {"method": "r²SCAN", "program": "dft", "energy_above_hull_meV_per_atom": 0, "magnetic_order": "none"}, "notes_on_the_results": {"notes": ["The parameters are for atoms at rest. Velocities are for the γ ray of 77.3 keV. The splitting has the sign of eQVzz, for the ground level's tabulated quadrupole moment Q of +547 mb (Stone, IAEA, INDC(NDS)-0833, 2021).", "At Au the isomer shift comes out as +0.23 mm/s.", "By Löwdin's projections in the DFT code, Au's d orbitals hold 9.65 electrons, and dxy + dx²−y² − (dxz + dyz)/2 − dz² is −0.11, with z along the axis of Vzz. These counts move charge from anions to cations, so they compare only between sites with like neighbours, and to about 0.03 electron. A positive imbalance makes Vzz more positive, but uneven p orbitals, which aren't counted, often outweigh it.", "The isomer shift is against a source in Pt, from the density at the nucleus by a straight line that is fitted to the measured shifts of 12 sites. It misses those by nearly a fifth of their range, so the shift isn't given as a value."]}, "run_times": {"this_property": ["r²SCAN single point with electric field gradients (24 atoms, 112 k-points): 2.1 min on 4 vCPUs (Intel Xeon).", "r²SCAN single point (24 atoms, 112 k-points): 28 s on 16 vCPUs (AMD EPYC).", "Together these used 16 vCPU-minutes."]}}